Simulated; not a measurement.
{"formula": "Zn2Sn2AsP3", "space_group": "C2", "property": "relaxed structure and formation energy", "method": {"name": "r²SCAN", "program": "dft", "known_error": "On compounds other than oxides and halides in our tests, it missed measured formation enthalpies by 0.06 eV per atom and volumes by 1.6% on average. Its competing phases and elements may have used one too. Put on one zero, their energies agreed within 0.13 meV per atom in nine of ten, but about one magnetic run in fifty ended in another state."}, "notes": ["A learned potential took the relaxation's first steps, and DFT finished it. No distortion of lower symmetry was looked for, except any that an order of spins or orbitals brings, so the crystal may be unstable against one.", "The values with spin–orbit coupling rest on a further run, with no atom moved. All the others leave it out.", "The hull is built from a list of measured and predicted phases of these elements, in the same method. Most of those were relaxed by a learned potential and then loosely by DFT, which in a few left the potential's cell as it was.", "A label such as P1 counts that element's sites, in the structure's order.", "Our list of phases has no other structure of this formula, so none was compared."], "values": {"formation_energy_eV_per_atom": -0.268, "energy_above_hull_meV_per_atom": 3, "cohesive_energy_eV_per_atom": 3.08, "band_gap_eV": 1.0, "gap_is_direct": true, "least_direct_gap_eV": 1.0, "density_g_per_cm3": 4.79, "volume_Å3_per_atom": 23.23, "magnetic_order": "none", "formation_energy_with_spin_orbit_eV_per_atom": -0.267, "band_gap_with_spin_orbit_eV": 0.96, "least_direct_gap_with_spin_orbit_eV": 0.96, "dimensions_of_bonding": 3, "is_polar": true, "nearest_neighbours_Å": {"Zn–P": 2.37, "Zn–As": 2.47, "Sn–P": 2.52}, "neighbours": {"Zn": "3 P (1 at 2.37 and 2 at 2.38 Å) and 1 As at 2.47 Å [ZnP₃As tetrahedron, angles 105 to 113°]", "Sn": "3 P (1 at 2.52 and 2 at 2.53 Å) and 1 As at 2.60 Å [SnP₃As tetrahedron]", "As": "2 Zn at 2.47 Å and 2 Sn at 2.60 Å", "P1": "2 Zn at 2.37 Å and 2 Sn at 2.52 Å", "P2": "2 Zn at 2.38 Å and 2 Sn at 2.53 Å"}, "shortest_distances_of_other_pairs_Å": {"Zn–Sn": 3.93, "Zn–Zn": 3.97}, "lowest_mixture_of_other_formulas": [{"formula": "ZnSnP2", "space_group": "I-42d", "share_of_atoms": 0.75, "formation_energy_eV_per_atom": -0.275, "structure_is_from": "the Materials Project"}, {"formula": "ZnSnAs2", "space_group": "I-42d", "share_of_atoms": 0.25, "formation_energy_eV_per_atom": -0.261, "structure_is_from": "the Materials Project"}], "energy_above_that_mixture_meV_per_atom": 3}, "structure": {"cell": {"a": 12.781, "b": 5.695, "c": 5.71, "beta": 116.55}, "sites": [["Zn", "4c", 0.1293, 0, 0.8695], ["Sn", "4c", 0.1256, 0.512, 0.379], ["As", "2a", 0, 0.229, 0], ["P", "2b", 0, 0.7797, 0.5], ["P", "4c", 0.2501, 0.2582, 0.7693]], "relaxed_in": "r²SCAN", "before_relaxation": {"source": "a calculated one from the Open Quantum Materials Database", "space_group": "C2", "cell": {"a": 12.861, "b": 5.741, "c": 5.744, "beta": 116.47}, "sites": [["Zn", "4c", 0.1291, 0, 0.8694], ["Sn", "4c", 0.1262, 0.514, 0.3813], ["As", "2a", 0, 0.2312, 0], ["P", "2b", 0, 0.7818, 0.5], ["P", "4c", 0.25, 0.2587, 0.7698]]}}, "notes_on_the_results": {"notes": ["Through its 1 As and 3 P, Zn shares corners with 4 Zn (Zn–P/As–Zn 113 to 116°) and 8 Sn. Through its 1 As and 3 P, Sn shares corners with 8 Zn and 4 Sn (Sn–P/As–Sn 103 to 106°).", "The formation energy is relative to hcp Zn, grey Sn, black As (not its usual form) and black P (measured enthalpies usually start from red P or else from white P, which lies higher).", "No moments survive from a start with parallel spins.", "The band gap is direct, at Γ.", "At its size, the gap in r²SCAN is typically 20 to 40% too narrow, by our tests, and can be under half the real one."]}, "run_times": {"relaxation_and_ground_state": ["The learned potential PET-MAD, first guess at the structure, which DFT may not use (8 atoms): 10 s on 4 vCPUs (Intel Xeon).", "r²SCAN single point, 4 runs (8 atoms): from 5 s (72 k-points) to 21 s (256 k-points) on 4 vCPUs, summing to 56 s.", "r²SCAN relaxation (8 atoms, 96 k-points, 5 steps): 14 s on 4 vCPUs (AMD EPYC 9R45).", "r²SCAN single point with band energies, 2 runs (8 atoms, 128 k-points): 12 s (bands at 5 k-points) and 45 s (bands at 172 k-points) on 4 vCPUs (Intel Xeon 6975P-C).", "r²SCAN+SOC single point with band energies (8 atoms, 72 k-points, bands at 10 k-points): 24 s on 4 vCPUs (Intel Xeon 6975P-C).", "Together these used 11 vCPU-minutes."]}}